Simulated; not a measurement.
{"formula": "Ca2IBr3", "space_group": "P-3m1", "property": "one free layer's structure and bands, and the energy to peel it off the crystal", "method": {"name": "r²SCAN+rVV10, with HSE06 for the gap that is marked so", "program": "dft", "known_error": "In our tests its exfoliation energies lay within the wide scatter of measurements for three crystals and 35% under the one measurement for a fourth, the gaps of 11 monolayers were on average a fifth narrower than tunnelling spectra give on a substrate (which itself narrows them), and the ionisation energies of three dichalcogenides were within 0.15 eV of the usual values on a substrate, so that with the narrow gaps their affinities came out 0.4 to 0.6 eV too large, while wide-gap BN's ionisation energy was 1.5 eV too small. Those tests were all without HSE06."}, "notes": ["The layer's other figures leave out spin–orbit coupling.", "The shortest contact between the crystal's layers is I–Br.", "The layer was relaxed with about 14 Å of vacuum between its images, keeping its symmetry, and wasn't tested for distortions or unstable vibrations. Its cell is converged to about 0.3% by its stress, with any steps made between relaxations in fixed cells.", "The space group and the ground state are the bulk crystal's, as are the sizes of the errors in the later notes, though their warnings about the method hold for the layer too.", "The remaining notes are on the crystal's structure and ground state.", "The gap of a halide in r²SCAN+rVV10 is typically 25 to 35% too narrow, by our tests.", "With spin–orbit coupling a gap in r²SCAN+rVV10 is usually too narrow, so it needn't be nearer the real one than the gap without."], "caution": "Some of these results are doubtful; see the notes after them.", "values": {"exfoliation_energy_meV_per_Å2": 9.4, "exfoliation_energy_meV_per_atom": 50, "layer_band_gap_eV": 4.89, "layer_gap_is_direct": true, "layer_valence_top_at": "Γ", "layer_conduction_bottom_at": "Γ", "layer_band_gap_hse06_eV": 5.65, "layer_band_gap_with_spin_orbit_eV": 4.63, "layer_ionisation_energy_eV": 7.49, "layer_electron_affinity_eV": 2.6, "layer_magnetic_order": "none", "layer_thickness_between_outermost_nuclei_Å": 3.8, "layer_strain_when_freed_percent": 0.0, "layer_spacing_in_the_crystal_Å": 6.56, "shortest_contact_between_layers_Å": 4.0}, "structure": {"free_layer": {"layer_group_in_its_standard_setting": "p-3m1", "cell": {"a": 8.55, "b": 8.55, "gamma": 120.0}, "columns": ["element", "x", "y", "height_Å"], "atoms": [["Ca", 0.0, 0.0, 0.0], ["Ca", 0.0, 0.5, 0.0], ["Ca", 0.5, 0.0, 0.0], ["Ca", 0.5, 0.5, 0.0], ["I", 0.3333, 0.6667, -1.901], ["I", 0.6667, 0.3333, 1.901], ["Br", 0.3352, 0.1676, -1.524], ["Br", 0.8324, 0.1676, -1.524], ["Br", 0.8324, 0.6648, -1.524], ["Br", 0.1676, 0.3352, 1.524], ["Br", 0.1676, 0.8324, 1.524], ["Br", 0.6648, 0.8324, 1.524]], "relaxed_in": "r²SCAN+rVV10"}, "bulk_crystal": {"cell": {"a": 8.55, "c": 6.557}, "sites": [["Ca", "1a", 0, 0, 0], ["Ca", "3e", 0.5, 0, 0], ["I", "2d", "1/3", "2/3", 0.2861], ["Br", "6i", 0.1668, 0.8332, 0.7667]], "relaxed_in": "r²SCAN+rVV10", "starting_structure": "a calculated one from the Alexandria database"}}, "ground_state": {"method": "r²SCAN+rVV10", "program": "dft", "energy_above_hull_meV_per_atom": 7, "magnetic_order": "none"}, "notes_on_the_results": {"notes": ["Where the edges lie is less sure than the gap, since other valleys may come close.", "In HSE06, by the DFT code, at the same positions and without spin–orbit coupling, the layer's gap is 5.65 eV, direct or nearly so. The crystal's gap in HSE06 is 5.28 eV.", "In the DFT code's r²SCAN+rVV10, the layer's gap is 4.63 eV with spin–orbit coupling and 4.89 eV without."]}, "run_times": {"this_property": ["r²SCAN+rVV10 single point, 9 runs (12 atoms): from 9 s to 22 s (both of those: 45 k-points) on 4 vCPUs, summing to 2.2 min.", "r²SCAN+rVV10 single point (12 atoms, 45 k-points): 8 s on 16 vCPUs (Intel Xeon).", "r²SCAN+rVV10 relaxation in a fixed cell (12 atoms, 9 k-points, cell with vacuum, 4 steps): 28 s on 4 vCPUs (Intel Xeon).", "r²SCAN+rVV10 single point with band energies, 4 runs (12 atoms, 9 k-points, cell with vacuum): from 13 s (bands at 18 k-points) to 25 s (bands at 16 k-points) on 16 vCPUs (Intel Xeon), summing to 76 s.", "HSE06 single point with band energies (12 atoms, 9 k-points, bands at 1 k-point, cell with vacuum): 14 s on 32 vCPUs (AMD EPYC).", "HSE06 single point (12 atoms, 18 k-points): 10 s on 16 vCPUs (Intel Xeon).", "r²SCAN+rVV10+SOC single point with band energies, 2 runs (12 atoms, 9 k-points, cell with vacuum): 28 s (bands at 7 k-points) and 30 s (with a search for the band edges over many further k-points) on 16 vCPUs (Intel Xeon).", "Together these used 59 vCPU-minutes."]}}